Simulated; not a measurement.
{"formula": "C5H6AgNO3", "space_group": "P2_1/c", "property": "one free layer's structure and bands, and the energy to peel it off the crystal", "method": {"name": "r²SCAN+rVV10, with HSE06 for the gap that is marked so", "program": "dft", "known_error": "In our tests its exfoliation energies lay within the wide scatter of measurements for three crystals and 35% under the one measurement for a fourth, the gaps of 11 monolayers were on average a fifth narrower than tunnelling spectra give on a substrate (which itself narrows them), and the ionisation energies of three dichalcogenides were within 0.15 eV of the usual values on a substrate, so that with the narrow gaps their affinities came out 0.4 to 0.6 eV too large, while wide-gap BN's ionisation energy was 1.5 eV too small. Those tests were all without HSE06."}, "notes": ["X lies along the layer's a, and Y along its b.", "The layer's values leave out spin–orbit coupling.", "The shortest contact between the crystal's layers is O–H.", "The layer was relaxed with about 14 Å of vacuum between its images, keeping its symmetry, and wasn't tested for distortions or unstable vibrations. Its cell is converged to about 0.3% by its stress, with any steps made between relaxations in fixed cells.", "The space group and the ground state are the bulk crystal's, as are the sizes of the errors in the later notes, though their warnings about the method hold for the layer too.", "The remaining notes are on the crystal's structure and ground state.", "r²SCAN+rVV10 puts Cu's and Ag's filled d levels too high, so such a compound's gap is typically 0.6 to 1.1 eV too narrow, and can close."], "caution": "Some of these results are doubtful; see the notes after them.", "values": {"exfoliation_energy_meV_per_Å2": 22.5, "exfoliation_energy_meV_per_atom": 32, "layer_band_gap_eV": 3.39, "layer_gap_is_direct": null, "layer_least_direct_gap_eV": 3.49, "layer_least_direct_gap_at": "Γ", "layer_band_gap_hse06_eV": 4.57, "layer_ionisation_energy_eV": 4.58, "layer_electron_affinity_eV": 1.19, "layer_magnetic_order": "none", "layer_thickness_between_outermost_nuclei_Å": 8.04, "layer_strain_when_freed_percent": {"least": -1.0, "greatest": 0.9}, "layer_spacing_in_the_crystal_Å": 6.44, "shortest_contact_between_layers_Å": 2.4}, "structure": {"free_layer": {"layer_group_in_its_standard_setting": "p2_1/b11", "cell": {"a": 5.117, "b": 17.695, "gamma": 90.0}, "columns": ["element", "x", "y", "height_Å"], "atoms": [["Ag", 0.7042, 0.4528, -0.289], ["Ag", 0.7958, 0.9528, -0.289], ["Ag", 0.2042, 0.0472, 0.289], ["Ag", 0.2958, 0.5472, 0.289], ["C", 0.665, 0.1919, -3.222], ["C", 0.835, 0.6919, -3.222], ["C", 0.6138, 0.7499, -3.154], ["C", 0.8862, 0.2499, -3.154], ["C", 0.6757, 0.7957, -1.909], ["C", 0.8243, 0.2957, -1.909], ["C", 0.5758, 0.1847, -1.746], ["C", 0.9242, 0.6847, -1.746], ["C", 0.7293, 0.12, -1.097], ["C", 0.7707, 0.62, -1.097], ["C", 0.2293, 0.38, 1.097], ["C", 0.2707, 0.88, 1.097], ["C", 0.0758, 0.3153, 1.746], ["C", 0.4242, 0.8153, 1.746], ["C", 0.1757, 0.7043, 1.909], ["C", 0.3243, 0.2043, 1.909], ["C", 0.1138, 0.7501, 3.154], ["C", 0.3862, 0.2501, 3.154], ["C", 0.165, 0.3081, 3.222], ["C", 0.335, 0.8081, 3.222], ["O", 0.5729, 0.8559, -1.589], ["O", 0.9271, 0.3559, -1.589], ["O", 0.6212, 0.0563, -1.13], ["O", 0.8788, 0.5563, -1.13], ["O", 0.5449, 0.6348, -0.67], ["O", 0.9551, 0.1348, -0.67], ["O", 0.0449, 0.8652, 0.67], ["O", 0.4551, 0.3652, 0.67], ["O", 0.1212, 0.4437, 1.13], ["O", 0.3788, 0.9437, 1.13], ["O", 0.0729, 0.6441, 1.589], ["O", 0.4271, 0.1441, 1.589], ["N", 0.6399, 0.2583, -1.213], ["N", 0.8601, 0.7583, -1.213], ["N", 0.1399, 0.2417, 1.213], ["N", 0.3601, 0.7417, 1.213], ["H", 0.6004, 0.7871, -4.019], ["H", 0.8996, 0.2871, -4.019], ["H", 0.5033, 0.2143, -3.814], ["H", 0.9967, 0.7143, -3.814], ["H", 0.722, 0.1376, -3.641], ["H", 0.778, 0.6376, -3.641], ["H", 0.0769, 0.2234, -3.012], ["H", 0.4231, 0.7234, -3.012], ["H", 0.132, 0.6723, -1.648], ["H", 0.368, 0.1723, -1.648], ["H", 0.5596, 0.2809, -0.369], ["H", 0.9404, 0.7809, -0.369], ["H", 0.0596, 0.2191, 0.369], ["H", 0.4404, 0.7191, 0.369], ["H", 0.632, 0.8277, 1.648], ["H", 0.868, 0.3277, 1.648], ["H", 0.5769, 0.2766, 3.012], ["H", 0.9231, 0.7766, 3.012], ["H", 0.222, 0.3624, 3.641], ["H", 0.278, 0.8624, 3.641], ["H", 0.0033, 0.2857, 3.814], ["H", 0.4967, 0.7857, 3.814], ["H", 0.1004, 0.7129, 4.019], ["H", 0.3996, 0.2129, 4.019]], "relaxed_in": "r²SCAN+rVV10"}, "bulk_crystal": {"cell": {"a": 7.282, "b": 5.072, "c": 16.967, "beta": 111.45}, "sites": [["Ag", "4e", 0.0609, 0.223, 0.0505], ["C", "4e", 0.1777, 0.0391, 0.8319], ["C", "4e", 0.2211, 0.1149, 0.7544], ["C", "4e", 0.2902, 0.2585, 0.3989], ["C", "4e", 0.3576, 0.7245, 0.5896], ["C", "4e", 0.4447, 0.1392, 0.3657], ["O", "4e", 0.1422, 0.0205, 0.6827], ["O", "4e", 0.2396, 0.6569, 0.0261], ["O", "4e", 0.335, 0.499, 0.6156], ["N", "4e", 0.3601, 0.1957, 0.276], ["H", "4e", 0.0185, 0.0497, 0.8166], ["H", "4e", 0.1898, 0.1033, 0.4018], ["H", "4e", 0.2236, 0.6649, 0.3489], ["H", "4e", 0.3594, 0.16, 0.9624], ["H", "4e", 0.4032, 0.1094, 0.2313], ["H", "4e", 0.4661, 0.572, 0.8777]], "relaxed_in": "r²SCAN+rVV10", "starting_structure": "a measured one from the Crystallography Open Database"}}, "ground_state": {"method": "r²SCAN+rVV10", "program": "dft", "energy_above_hull_meV_per_atom": 188, "magnetic_order": "none"}, "notes_on_the_results": {"notes": ["The layer changes its shape when it's freed, with atoms moving by up to 0.6 Å.", "The layer's gap comes out indirect, with its valence top at a point 0.9 of the way from Γ to X and its conduction bottom at Γ, but by under 0.1 eV, too little for the method to settle.", "In HSE06, by the DFT code, at the same positions and without spin–orbit coupling, the layer's gap is 4.57 eV, indirect by 0.11 eV. The crystal's gap in HSE06 is 4.86 eV.", "The lowest empty level lies so near the vacuum's that it may be a diffuse state, which spreads out from the layer's faces. Its depth, and so the gap and the affinity, can depend much on the functional."]}, "run_times": {"this_property": ["r²SCAN+rVV10 single point, 8 runs (64 atoms): from 12 s (50 k-points) to 22 s (10 k-points, cell with vacuum) on 16 vCPUs, summing to 2.3 min.", "r²SCAN+rVV10 relaxation in a fixed cell, 5 runs (64 atoms): from 32 s (50 k-points, 10 steps) to 94 s (10 k-points, cell with vacuum, 13 steps) on 16 vCPUs (AMD EPYC), summing to 6.0 min.", "r²SCAN+rVV10 single point with band energies, 3 runs (64 atoms, 10 k-points, cell with vacuum): from 41 s (bands at 20 k-points) to 51 s (bands at 32 k-points) on 16 vCPUs (AMD EPYC), summing to 2.3 min.", "HSE06 single point with band energies (64 atoms, 4 k-points, bands at 1 k-point, cell with vacuum): 44 s on 32 vCPUs (AMD EPYC).", "HSE06 single point with band energies (64 atoms, 12 k-points, bands at 2 k-points): 31 s on 16 vCPUs (AMD EPYC).", "Together these used 3.3 vCPU-hours."]}}